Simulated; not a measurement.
{"formula": "Ba3InHf2O9", "space_group": "P-3m1", "property": "band gap", "method": {"name": "HSE06, without phonons or spin–orbit coupling", "program": "dft", "known_error": "In our tests HSE06 and r²SCAN disagreed on which magnets are half-metals, as on Co₂MnSi and Co₂FeSi, and we have no test of one spin's gap against measurement."}, "notes": ["HSE06 exaggerates a metal's splitting of the spins, and can make a half-metal of one that really has no such gap, or no moments.", "The calculation keeps the crystal's symmetry, so it could miss a gap that needs orbitals or charges to order, or atoms to pair.", "The remaining notes are on the crystal's structure and ground state.", "r²SCAN can give a metal moments that are too large, or that the real one lacks, and can choose the wrong order."], "caution": "The crystal's structure or ground state is in some doubt; see the notes after the results.", "values": {"band_gap_eV": 0.0, "gap_of_one_spin_eV": 6.42, "sizes_of_the_largest_moments_within_atomic_spheres_μB": {"O": 0.14}}, "structure": {"cell": {"a": 5.94, "c": 7.296}, "sites": [["Ba", "1a", 0, 0, 0], ["Ba", "2d", "1/3", "2/3", 0.3387], ["In", "1b", 0, 0, 0.5], ["Hf", "2d", "1/3", "2/3", 0.8348], ["O", "3e", 0.5, 0, 0], ["O", "6i", 0.1701, 0.8299, 0.6719]], "relaxed_in": "r²SCAN", "starting_structure": "a calculated one from the Alexandria database"}, "ground_state": {"method": "r²SCAN", "program": "dft", "energy_above_hull_meV_per_atom": 45, "band_gap_eV": 0.0, "band_gap_with_spin_orbit_eV": 0.0, "magnetic_order": "ferromagnetic", "kind_of_order_is_decided_in_this_method": false}, "notes_on_the_results": {"notes": ["It is a half-metal in HSE06: the majority spin has a gap of 6.42 eV, with the Fermi level about 0.3 eV above the gap's lower edge.", "In r²SCAN it is a half-metal too.", "The remaining notes are on the crystal's structure and ground state.", "The magnetic order is undecided, since the lowest states are too close to rank with confidence.", "The ground state's Fermi level lies about 0.2 eV below a gap of about 5.0 eV, with 1 hole between them for every 15 atoms. The crystal's carriers and moments are those of holes in its anions' p bands. A functional without exact exchange spreads such holes too far, and so can a hybrid on the same symmetric structure. A real crystal would probably trap them, on single anions or in bonds between two, and not be a magnetic metal."]}, "run_times": {"this_property": ["HSE06 single point with band energies (15 atoms, 100 k-points, bands at 7 k-points, spin-polarised): 2.6 min on 16 vCPUs (AMD EPYC)."]}}